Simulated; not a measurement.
{"formula": "PuZrN2Te", "space_group": "P2_1/m", "property": "Bader charges", "method": {"name": "r²SCAN, with Bader's analysis of the density", "program": "our DFT code", "known_error": "In our tests on over 100 crystals, our DFT code's and VASP's mean charges of an element differed by 0.01 e in the median, and by about 0.3 e at most, in perchlorates, where our DFT code's match a calculation with all the electrons."}, "notes": ["Sites are numbered by element in the order of the structure's list, and are given only where an element's atoms differ by 0.05 e or more.", "A Bader charge is not an oxidation state: in a salt it's usually smaller, and in an alloy it also counts how the atoms share the space.", "Our own script averages the atoms' charges, and gives any maximum of the density on a bond between two like atoms of a non-metal or metalloid to those atoms.", "Electrons between the atoms, as in an electride, count as an atom's unless the density has a maximum there.", "The values leave out spin–orbit coupling.", "The remaining notes are on the crystal's structure and ground state.", "A partly filled 5f shell has several states in r²SCAN, and a calculation can end in one that is up to 0.1 eV per atom above the lowest, with another gap and another ranking of the magnetic orders. In our tests, r²SCAN's volumes for metals with moments on plutonium ran from 6% too small to 10% too large.", "The ground state's moments on plutonium are the spins alone, without the orbital moments that spin–orbit coupling brings. The real moments on plutonium, and their order, may be quite different, and in many such metals they vanish.", "DFT can miss strong correlation in the 5f bands of plutonium, so the real states at the Fermi level may be quite different.", "r²SCAN can give a metal moments that are too large, or that the real one lacks, and can choose the wrong order."], "caution": "The crystal's structure or ground state is in some doubt; see the notes after the results.", "structure": {"cell": {"a": 6.728, "b": 4.02, "c": 7.614, "beta": 108.07}, "sites": [["Pu", "2e", 0.1747, 0.25, 0.425], ["Zr", "2e", 0.1388, 0.25, 0.9104], ["N", "2e", 0.9755, 0.25, 0.6203], ["N", "2e", 0.9918, 0.25, 0.118], ["Te", "2e", 0.5448, 0.25, 0.2364]], "relaxed_in": "r²SCAN", "starting_structure": "a calculated one from the Alexandria database"}, "values": {"mean_charges_e": {"Pu": 1.99, "Zr": 2.25, "N": -1.57, "Te": -1.1}, "charges_of_unlike_sites_e": {"N1": -1.51, "N2": -1.63}, "mean_basin_volumes_Å3": {"Pu": 18.7, "Zr": 12.6, "N": 13.5, "Te": 39.5}}, "ground_state": {"method": "r²SCAN", "program": "our DFT code", "energy_above_hull_meV_per_atom": 14, "magnetic_order": "ferromagnetic"}, "notes_on_the_results": {"notes": ["The remaining notes are on the crystal's structure and ground state.", "The ground state's bands, in r²SCAN, touch or overlap only slightly, and that functional can close a real gap.", "Spin–orbit coupling takes the ground state's density of states at the Fermi level from 0.10 to 0.14 per eV per atom."]}, "run_times": {"this_property": ["Our DFT code, r²SCAN single point with Bader charges (10 atoms, 576 k-points, spin-polarised): 61 s on 16 vCPUs (AMD EPYC)."]}}